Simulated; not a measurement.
{"material": "amorphous Hf₀.₈Si₀.₂O₁.₄₅N₀.₃₆ on 4H-SiC", "family": "amorphous insulators on GaN and silicon carbide", "design": {"channel": "4H-SiC", "host": "Hf", "guest": "Si", "share": 0.2, "nitrogen": 0.2}, "what": "one periodic stack of amorphous Hf₀.₈Si₀.₂O₁.₄₅N₀.₃₆ and 4H-SiC(0001), with two interfaces", "formula": "Hf28C120H24N14O61Si127", "method": "Quenched from the melt with the learned potential PET-MAD, and partly relaxed in r²SCAN with the channel's inner planes held. The barriers use this stack's line-up, HSE06 edges for the channel, and dielectric-dependent PBE0 edges for the vibrating glass. The channel is two mirrored halves, whose backs are capped with hydrogen and face each other across a gap.", "check_against_measurements": {"summary": "Barriers for holes were compared with 18 photoemission values from three groups, mostly of simple oxides on GaN. A change of insulator within one group's values was 0.63 eV off, against 1.03 eV for predicting no change, but among the metal oxides alone it was hardly better than predicting no change. Barriers for electrons failed the same check (1.6 eV off, no better than no change), and oxynitrides, the interface's own dipole and the other properties are unchecked.", "properties": {"barrier for holes": {"bar": "missed, with an error in a change of 0.63 eV, where 0.5 was allowed and predicting no change gives 1.03", "least_change_taken_as_resolved": "0.65 eV"}}, "failed": {"barrier for electrons": "an error in a change of 1.63 eV, against a bar of 0.50 and 1.60 for predicting no change"}}, "known_limit": "Against 12 measured cases on GaN and SiC, ten of this method's conduction edges were within about 0.8 eV, as often high as low. MgO's was about 3 eV too low, and that of an oxide of Al and Ti 1.5 eV too high. So a change in the barrier for electrons between insulators was no better than predicting none.", "caveats": ["By our own rule, a cell is partly crystallised if its cations' strongest Bragg peak is over half a perfect crystal's. Glassy ones have 0.15 to 0.4 of it, and some lie between.", "The hybrid's gaps of these glasses can miss those of real films by about 2 eV either way. Silica's is 9.9 eV against a measured 8.9 (Afanas'ev and Stesmans, 2000), and MgO's barriers on GaN are 2.3 eV for holes and 0.1 for electrons, against a measured 1.2 and 2.8 (Supardan and colleagues, 2019)."], "against_photoemission": "This very pair wasn't compared. In the check's HfO₂ on 4H-SiC, the insulator's conduction edge over the channel's valence edge is 0.23 eV above one group's measured value, and the barrier for holes is 0.57 eV above one group's measured value. Nitrogen moves the valence edge, and this design may miss by another amount.", "quench_ps": 13.8, "partly_crystallised": false, "strongest_bragg_peak_of_the_cations": 0.25, "barriers_ev": {"electrons": 0.849, "holes": 1.305}, "r2scan_gap_at_one_k_point_ev": 2.102, "largest_force_left_ev_angstrom": 0.52, "structure_from_learned_potential": {"lattice_angstrom": [[9.228, 5.328, 0.0], [-9.228, 5.328, 0.0], [0.0, 0.0, 43.925]], "sites_fractional": [["Si", 0.0015, 0.5024, 0.6242], ["Si", 0.1667, 0.8362, 0.6236], ["Si", 0.9992, 0.004, 0.6237], ["Si", 0.1643, 0.3352, 0.6242], ["Si", 0.334, 0.6709, 0.6248], ["Si", 0.3326, 0.1676, 0.623], ["Si", 0.5039, 0.5007, 0.6242], ["Si", 0.6643, 0.8342, 0.6225], ["Si", 0.4993, 0.0016, 0.624], ["Si", 0.6659, 0.33, 0.6246], ["Si", 0.8335, 0.6699, 0.6232], ["Si", 0.8293, 0.1668, 0.6233], ["C", 0.1667, 0.6686, 0.6099], ["C", 0.3325, 0.0003, 0.6093], ["C", 0.1662, 0.1704, 0.6094], ["C", 0.3342, 0.5021, 0.6113], ["C", 0.4976, 0.8342, 0.6094], ["C", 0.5015, 0.3335, 0.6099], ["C", 0.667, 0.6679, 0.609], ["C", 0.8322, 0.0025, 0.6092], ["C", 0.6655, 0.1665, 0.6088], ["C", 0.8327, 0.5005, 0.6108], ["C", 0.0004, 0.8363, 0.6095], ["C", 0.9976, 0.3342, 0.61], ["Si", 0.1668, 0.6671, 0.5667], ["Si", 0.3331, 0.9998, 0.5665], ["Si", 0.1665, 0.1674, 0.5665], ["Si", 0.3336, 0.5005, 0.5672], ["Si", 0.4991, 0.8333, 0.5665], ["Si", 0.5005, 0.3333, 0.5667], ["Si", 0.6667, 0.6667, 0.5663], ["Si", 0.8332, 0.0007, 0.5664], ["Si", 0.6663, 0.1665, 0.5663], ["Si", 0.833, 0.4998, 0.5669], ["Si", 0.0002, 0.834, 0.5665], ["Si", 0.9993, 0.3333, 0.5666], ["C", 0.1667, 0.5, 0.5524], ["C", 0.3333, 0.8333, 0.5524], ["C", 0.1667, 1.0, 0.5524], ["C", 0.3333, 0.3333, 0.5524], ["C", 0.5, 0.6667, 0.5524], ["C", 0.5, 0.1667, 0.5524], ["C", 0.6667, 0.5, 0.5524], ["C", 0.8333, 0.8333, 0.5524], ["C", 0.6667, 1.0, 0.5524], ["C", 0.8333, 0.3333, 0.5524], ["C", 0.0, 0.6667, 0.5524], ["C", 0.0, 0.1667, 0.5524], ["Si", 0.1667, 0.5, 0.5092], ["Si", 0.3333, 0.8333, 0.5092], ["Si", 0.1667, 1.0, 0.5092], ["Si", 0.3333, 0.3333, 0.5092], ["Si", 0.5, 0.6667, 0.5092], ["Si", 0.5, 0.1667, 0.5092], ["Si", 0.6667, 0.5, 0.5092], ["Si", 0.8333, 0.8333, 0.5092], ["Si", 0.6667, 1.0, 0.5092], ["Si", 0.8333, 0.3333, 0.5092], ["Si", 0.0, 0.6667, 0.5092], ["Si", 0.0, 0.1667, 0.5092], ["C", 0.1667, 0.6667, 0.4949], ["C", 0.3333, 0.0, 0.4949], ["C", 0.1667, 0.1667, 0.4949], ["C", 0.3333, 0.5, 0.4949], ["C", 0.5, 0.8333, 0.4949], ["C", 0.5, 0.3333, 0.4949], ["C", 0.6667, 0.6667, 0.4949], ["C", 0.8333, 0.0, 0.4949], ["C", 0.6667, 0.1667, 0.4949], ["C", 0.8333, 0.5, 0.4949], ["C", 0.0, 0.8333, 0.4949], ["C", 0.0, 0.3333, 0.4949], ["Si", 0.1667, 0.6667, 0.4519], ["Si", 0.3333, 0.0, 0.4519], ["Si", 0.1667, 0.1667, 0.4519], ["Si", 0.3333, 0.5, 0.4519], ["Si", 0.5, 0.8333, 0.4519], ["Si", 0.5, 0.3333, 0.4519], ["Si", 0.6667, 0.6667, 0.4519], ["Si", 0.8333, 0.0, 0.4519], ["Si", 0.6667, 0.1667, 0.4519], ["Si", 0.8333, 0.5, 0.4519], ["Si", 0.0, 0.8333, 0.4519], ["Si", 0.0, 0.3333, 0.4519], ["C", 1.0, 0.5, 0.4377], ["C", 0.1667, 0.8333, 0.4377], ["C", 0.0, 0.0, 0.4377], ["C", 0.1667, 0.3333, 0.4377], ["C", 0.3333, 0.6667, 0.4377], ["C", 0.3333, 0.1667, 0.4377], ["C", 0.5, 0.5, 0.4377], ["C", 0.6667, 0.8333, 0.4377], ["C", 0.5, 1.0, 0.4377], ["C", 0.6667, 0.3333, 0.4377], ["C", 0.8333, 0.6667, 0.4377], ["C", 0.8333, 0.1667, 0.4377], ["Si", 1.0, 0.5, 0.3946], ["Si", 0.1667, 0.8333, 0.3946], ["Si", 0.0, 0.0, 0.3946], ["Si", 0.1667, 0.3333, 0.3946], ["Si", 0.3333, 0.6667, 0.3946], ["Si", 0.3333, 0.1667, 0.3946], ["Si", 0.5, 0.5, 0.3946], ["Si", 0.6667, 0.8333, 0.3946], ["Si", 0.5, 1.0, 0.3946], ["Si", 0.6667, 0.3333, 0.3946], ["Si", 0.8333, 0.6667, 0.3946], ["Si", 0.8333, 0.1667, 0.3946], ["C", 0.1667, 0.6667, 0.3802], ["C", 0.3333, 0.0, 0.3802], ["C", 0.1667, 0.1667, 0.3802], ["C", 0.3333, 0.5, 0.3802], ["C", 0.5, 0.8333, 0.3802], ["C", 0.5, 0.3333, 0.3802], ["C", 0.6667, 0.6667, 0.3802], ["C", 0.8333, 0.0, 0.3802], ["C", 0.6667, 0.1667, 0.3802], ["C", 0.8333, 0.5, 0.3802], ["C", 0.0, 0.8333, 0.3802], ["C", 0.0, 0.3333, 0.3802], ["H", 0.1667, 0.6667, 0.3559], ["H", 0.3333, 0.0, 0.3559], ["H", 0.1667, 0.1667, 0.3559], ["H", 0.3333, 0.5, 0.3559], ["H", 0.5, 0.8333, 0.3559], ["H", 0.5, 0.3333, 0.3559], ["H", 0.6667, 0.6667, 0.3559], ["H", 0.8333, 0.0, 0.3559], ["H", 0.6667, 0.1667, 0.3559], ["H", 0.8333, 0.5, 0.3559], ["H", 0.0, 0.8333, 0.3559], ["H", 0.0, 0.3333, 0.3559], ["Si", 0.9997, 0.504, 0.9994], ["Si", 0.1688, 0.838, 0.9995], ["Si", 0.0013, 0.0019, 0.0009], ["Si", 0.1645, 0.3341, 0.0], ["Si", 0.3344, 0.672, 0.9998], ["Si", 0.3311, 0.1714, 0.9977], ["Si", 0.5002, 0.5076, 0.9998], ["Si", 0.6652, 0.836, 0.9998], ["Si", 0.5034, 0.0086, 0.9981], ["Si", 0.6703, 0.3392, 0.9986], ["Si", 0.8362, 0.6696, 0.0002], ["Si", 0.8345, 0.1709, 0.9991], ["C", 0.1679, 0.6702, 0.0136], ["C", 0.3351, 0.0067, 0.0134], ["C", 0.1678, 0.1699, 0.0148], ["C", 0.3325, 0.5029, 0.0137], ["C", 0.5004, 0.8389, 0.0139], ["C", 0.5004, 0.3382, 0.0117], ["C", 0.6674, 0.67, 0.014], ["C", 0.8328, 0.0019, 0.0133], ["C", 0.6688, 0.1725, 0.0138], ["C", 0.8332, 0.5021, 0.0146], ["C", 0.0016, 0.836, 0.0145], ["C", 0.0006, 0.3369, 0.0138], ["Si", 0.167, 0.6674, 0.057], ["Si", 0.3337, 0.0015, 0.0566], ["Si", 0.1673, 0.167, 0.0574], ["Si", 0.3331, 0.5004, 0.0572], ["Si", 0.5, 0.8348, 0.057], ["Si", 0.4999, 0.3339, 0.0565], ["Si", 0.6666, 0.667, 0.0572], ["Si", 0.8328, 0.0002, 0.057], ["Si", 0.6671, 0.1679, 0.0568], ["Si", 0.8331, 0.4998, 0.0572], ["Si", 0.0006, 0.8338, 0.0573], ["Si", 0.9999, 0.3338, 0.057], ["C", 0.1667, 0.5, 0.0715], ["C", 0.3333, 0.8333, 0.0715], ["C", 0.1667, 1.0, 0.0715], ["C", 0.3333, 0.3333, 0.0715], ["C", 0.5, 0.6667, 0.0715], ["C", 0.5, 0.1667, 0.0715], ["C", 0.6667, 0.5, 0.0715], ["C", 0.8333, 0.8333, 0.0715], ["C", 0.6667, 1.0, 0.0715], ["C", 0.8333, 0.3333, 0.0715], ["C", 0.0, 0.6667, 0.0715], ["C", 0.0, 0.1667, 0.0715], ["Si", 0.1667, 0.5, 0.1146], ["Si", 0.3333, 0.8333, 0.1146], ["Si", 0.1667, 1.0, 0.1146], ["Si", 0.3333, 0.3333, 0.1146], ["Si", 0.5, 0.6667, 0.1146], ["Si", 0.5, 0.1667, 0.1146], ["Si", 0.6667, 0.5, 0.1146], ["Si", 0.8333, 0.8333, 0.1146], ["Si", 0.6667, 1.0, 0.1146], ["Si", 0.8333, 0.3333, 0.1146], ["Si", 0.0, 0.6667, 0.1146], ["Si", 0.0, 0.1667, 0.1146], ["C", 0.1667, 0.6667, 0.129], ["C", 0.3333, 0.0, 0.129], ["C", 0.1667, 0.1667, 0.129], ["C", 0.3333, 0.5, 0.129], ["C", 0.5, 0.8333, 0.129], ["C", 0.5, 0.3333, 0.129], ["C", 0.6667, 0.6667, 0.129], ["C", 0.8333, 0.0, 0.129], ["C", 0.6667, 0.1667, 0.129], ["C", 0.8333, 0.5, 0.129], ["C", 0.0, 0.8333, 0.129], ["C", 0.0, 0.3333, 0.129], ["Si", 0.1667, 0.6667, 0.172], ["Si", 0.3333, 0.0, 0.172], ["Si", 0.1667, 0.1667, 0.172], ["Si", 0.3333, 0.5, 0.172], ["Si", 0.5, 0.8333, 0.172], ["Si", 0.5, 0.3333, 0.172], ["Si", 0.6667, 0.6667, 0.172], ["Si", 0.8333, 0.0, 0.172], ["Si", 0.6667, 0.1667, 0.172], ["Si", 0.8333, 0.5, 0.172], ["Si", 0.0, 0.8333, 0.172], ["Si", 0.0, 0.3333, 0.172], ["C", 1.0, 0.5, 0.1862], ["C", 0.1667, 0.8333, 0.1862], ["C", 0.0, 0.0, 0.1862], ["C", 0.1667, 0.3333, 0.1862], ["C", 0.3333, 0.6667, 0.1862], ["C", 0.3333, 0.1667, 0.1862], ["C", 0.5, 0.5, 0.1862], ["C", 0.6667, 0.8333, 0.1862], ["C", 0.5, 1.0, 0.1862], ["C", 0.6667, 0.3333, 0.1862], ["C", 0.8333, 0.6667, 0.1862], ["C", 0.8333, 0.1667, 0.1862], ["Si", 1.0, 0.5, 0.2293], ["Si", 0.1667, 0.8333, 0.2293], ["Si", 0.0, 0.0, 0.2293], ["Si", 0.1667, 0.3333, 0.2293], ["Si", 0.3333, 0.6667, 0.2293], ["Si", 0.3333, 0.1667, 0.2293], ["Si", 0.5, 0.5, 0.2293], ["Si", 0.6667, 0.8333, 0.2293], ["Si", 0.5, 1.0, 0.2293], ["Si", 0.6667, 0.3333, 0.2293], ["Si", 0.8333, 0.6667, 0.2293], ["Si", 0.8333, 0.1667, 0.2293], ["C", 0.1667, 0.6667, 0.2436], ["C", 0.3333, 0.0, 0.2436], ["C", 0.1667, 0.1667, 0.2436], ["C", 0.3333, 0.5, 0.2436], ["C", 0.5, 0.8333, 0.2436], ["C", 0.5, 0.3333, 0.2436], ["C", 0.6667, 0.6667, 0.2436], ["C", 0.8333, 0.0, 0.2436], ["C", 0.6667, 0.1667, 0.2436], ["C", 0.8333, 0.5, 0.2436], ["C", 0.0, 0.8333, 0.2436], ["C", 0.0, 0.3333, 0.2436], ["H", 0.1667, 0.6667, 0.268], ["H", 0.3333, 0.0, 0.268], ["H", 0.1667, 0.1667, 0.268], ["H", 0.3333, 0.5, 0.268], ["H", 0.5, 0.8333, 0.268], ["H", 0.5, 0.3333, 0.268], ["H", 0.6667, 0.6667, 0.268], ["H", 0.8333, 0.0, 0.268], ["H", 0.6667, 0.1667, 0.268], ["H", 0.8333, 0.5, 0.268], ["H", 0.0, 0.8333, 0.268], ["H", 0.0, 0.3333, 0.268], ["Si", 0.1453, 0.1668, 0.9476], ["O", 0.3058, 0.983, 0.7195], ["O", 0.6709, 0.3068, 0.6619], ["O", 0.3417, 0.3358, 0.7619], ["Hf", 0.6927, 0.1755, 0.9327], ["O", 0.5235, 0.4992, 0.6607], ["O", 0.3173, 0.8082, 0.8463], ["O", 0.4963, 0.2988, 0.7201], ["Hf", 0.5152, 0.3711, 0.9302], ["Hf", 0.3764, 0.8537, 0.6952], ["Hf", 0.3646, 0.959, 0.8132], ["O", 0.2366, 0.0113, 0.8901], ["O", 0.774, 0.2443, 0.7714], ["Hf", 0.6674, 0.23, 0.8136], ["Hf", 0.1076, 0.2472, 0.7618], ["O", 0.5736, 0.3282, 0.8393], ["N", 0.4877, 0.1362, 0.7802], ["O", 0.5012, 0.693, 0.9101], ["Si", 0.6574, 0.1597, 0.6784], ["O", 0.0944, 0.5932, 0.9015], ["O", 0.1676, 0.1733, 0.7129], ["O", 0.8307, 0.1725, 0.9621], ["O", 0.488, 0.4899, 0.8099], ["O", 0.0938, 0.141, 0.9127], ["Hf", 0.85, 0.4515, 0.7593], ["O", 0.5107, 0.1897, 0.9106], ["O", 0.2887, 0.1088, 0.8294], ["O", 0.513, 0.0777, 0.8499], ["O", 0.0088, 0.7763, 0.9085], ["N", 0.5106, 0.0274, 0.9594], ["O", 0.9942, 0.5122, 0.9628], ["O", 0.368, 0.8499, 0.7752], ["Hf", 0.9786, 0.4292, 0.8744], ["O", 0.0151, 0.5138, 0.6619], ["N", 0.4453, 0.3898, 0.8891], ["N", 0.5142, 0.8483, 0.7243], ["O", 0.8148, 0.168, 0.6625], ["N", 0.6697, 0.686, 0.7229], ["O", 0.9454, 0.7038, 0.7636], ["Hf", 0.6036, 0.0281, 0.7561], ["Si", 0.5786, 0.7541, 0.7441], ["Hf", 0.1858, 0.5043, 0.6942], ["Hf", 0.1637, 0.7385, 0.76], ["N", 0.5113, 0.0115, 0.6629], ["N", 0.1166, 0.0493, 0.7669], ["O", 0.7897, 0.8255, 0.8948], ["Si", 0.6255, 0.4784, 0.8212], ["N", 0.315, 0.1793, 0.9563], ["O", 0.8335, 0.4939, 0.7161], ["O", 0.3279, 0.6788, 0.6627], ["Si", 0.9745, 0.2109, 0.8366], ["O", 0.0932, 0.3419, 0.857], ["O", 0.8301, 0.3691, 0.907], ["Hf", 0.9828, 0.1624, 0.6928], ["O", 0.2093, 0.4199, 0.7906], ["O", 0.1652, 0.8388, 0.6617], ["O", 0.3486, 0.8562, 0.9043], ["Hf", 0.904, 0.8758, 0.7539], ["O", 0.3532, 0.6707, 0.9622], ["Hf", 0.4083, 0.1985, 0.8707], ["Hf", 0.1744, 0.0212, 0.6881], ["O", 0.0465, 0.3362, 0.7232], ["N", 0.9949, 0.0093, 0.6626], ["O", 0.6209, 0.0167, 0.8059], ["O", 0.7059, 0.5429, 0.9128], ["N", 0.7493, 0.4721, 0.7977], ["O", 0.8446, 0.6694, 0.9637], ["Hf", 0.0851, 0.0203, 0.8148], ["O", 0.6039, 0.8061, 0.8488], ["N", 0.7007, 0.8805, 0.7693], ["O", 0.3219, 0.1583, 0.6597], ["O", 0.6638, 0.1488, 0.7146], ["O", 0.6656, 0.8321, 0.6591], ["Hf", 0.9323, 0.683, 0.8159], ["O", 0.6746, 0.0469, 0.8986], ["O", 0.7261, 0.618, 0.8428], ["O", 0.6433, 0.8146, 0.9623], ["Hf", 0.1598, 0.7789, 0.8779], ["N", 0.1693, 0.6759, 0.7143], ["Hf", 0.3591, 0.1596, 0.7497], ["O", 0.6723, 0.3468, 0.9602], ["Hf", 0.6293, 0.6374, 0.884], ["O", 0.3514, 0.5016, 0.71], ["O", 0.4517, 0.6244, 0.7647], ["O", 0.0173, 0.0181, 0.9637], ["Hf", 0.7425, 0.9241, 0.8149], ["O", 0.9441, 0.0503, 0.8515], ["Hf", 0.3341, 0.9924, 0.936], ["Si", 0.4977, 0.684, 0.9469], ["O", 0.991, 0.8318, 0.7104], ["O", 0.8414, 0.2516, 0.8399], ["Hf", 0.981, 0.6474, 0.6916], ["O", 0.1793, 0.846, 0.9624], ["N", 0.9771, 0.1486, 0.8009], ["O", 0.4972, 0.5285, 0.96], ["O", 0.0498, 0.542, 0.775], ["Hf", 0.5199, 0.4812, 0.7049], ["Hf", 0.9956, 0.9493, 0.8908], ["Hf", 0.8035, 0.8311, 0.6884], ["O", 0.879, 0.8412, 0.8028], ["Hf", 0.5135, 0.9015, 0.8753], ["O", 0.8421, 0.6786, 0.661], ["Hf", 0.9076, 0.5816, 0.9316], ["Si", 0.3763, 0.4768, 0.7835], ["N", 0.8677, 0.9968, 0.7197], ["O", 0.0004, 0.5905, 0.8471], ["O", 0.0304, 0.8547, 0.8504], ["O", 0.1448, 0.3405, 0.6617], ["O", 0.1581, 0.3139, 0.9625], ["O", 0.145, 0.8442, 0.8012]]}, "structure_after_r2scan": {"lattice_angstrom": [[9.228, 5.328, 0.0], [-9.228, 5.328, 0.0], [0.0, 0.0, 43.925]], "sites_fractional": [["Si", 0.005, 0.5029, 0.6251], ["Si", 0.1692, 0.8348, 0.6243], ["Si", 0.0016, 0.004, 0.6241], ["Si", 0.1676, 0.3349, 0.624], ["Si", 0.3378, 0.6708, 0.6253], ["Si", 0.3355, 0.1675, 0.6232], ["Si", 0.5075, 0.499, 0.6245], ["Si", 0.6674, 0.8338, 0.6226], ["Si", 0.5014, 0.9994, 0.6245], ["Si", 0.6674, 0.329, 0.6245], ["Si", 0.8365, 0.6691, 0.6238], ["Si", 0.8332, 0.167, 0.6219], ["C", 0.17, 0.6683, 0.6103], ["C", 0.3347, 0.9996, 0.6098], ["C", 0.1687, 0.1697, 0.6096], ["C", 0.3375, 0.502, 0.6117], ["C", 0.5006, 0.8334, 0.6096], ["C", 0.5033, 0.3322, 0.6096], ["C", 0.6697, 0.6673, 0.6093], ["C", 0.8348, 0.0016, 0.609], ["C", 0.6672, 0.1656, 0.6087], ["C", 0.835, 0.4998, 0.6114], ["C", 0.003, 0.8359, 0.61], ["C", 0.0012, 0.3352, 0.6099], ["Si", 0.1673, 0.6671, 0.567], ["Si", 0.3335, 0.9995, 0.5668], ["Si", 0.1668, 0.1672, 0.5666], ["Si", 0.3343, 0.5005, 0.5674], ["Si", 0.4995, 0.8331, 0.5667], ["Si", 0.5007, 0.333, 0.5667], ["Si", 0.6672, 0.6665, 0.5665], ["Si", 0.8336, 0.0002, 0.5663], ["Si", 0.6662, 0.1661, 0.5662], ["Si", 0.8335, 0.4997, 0.5672], ["Si", 0.0007, 0.834, 0.5668], ["Si", 0.0, 0.3338, 0.5666], ["C", 0.1667, 0.5, 0.5524], ["C", 0.3333, 0.8333, 0.5524], ["C", 0.1667, 1.0, 0.5524], ["C", 0.3333, 0.3333, 0.5524], ["C", 0.5, 0.6667, 0.5524], ["C", 0.5, 0.1667, 0.5524], ["C", 0.6667, 0.5, 0.5524], ["C", 0.8333, 0.8333, 0.5524], ["C", 0.6667, 1.0, 0.5524], ["C", 0.8333, 0.3333, 0.5524], ["C", 0.0, 0.6667, 0.5524], ["C", 0.0, 0.1667, 0.5524], ["Si", 0.1667, 0.5, 0.5092], ["Si", 0.3333, 0.8333, 0.5092], ["Si", 0.1667, 1.0, 0.5092], ["Si", 0.3333, 0.3333, 0.5092], ["Si", 0.5, 0.6667, 0.5092], ["Si", 0.5, 0.1667, 0.5092], ["Si", 0.6667, 0.5, 0.5092], ["Si", 0.8333, 0.8333, 0.5092], ["Si", 0.6667, 1.0, 0.5092], ["Si", 0.8333, 0.3333, 0.5092], ["Si", 0.0, 0.6667, 0.5092], ["Si", 0.0, 0.1667, 0.5092], ["C", 0.1667, 0.6667, 0.4949], ["C", 0.3333, 0.0, 0.4949], ["C", 0.1667, 0.1667, 0.4949], ["C", 0.3333, 0.5, 0.4949], ["C", 0.5, 0.8333, 0.4949], ["C", 0.5, 0.3333, 0.4949], ["C", 0.6667, 0.6667, 0.4949], ["C", 0.8333, 0.0, 0.4949], ["C", 0.6667, 0.1667, 0.4949], ["C", 0.8333, 0.5, 0.4949], ["C", 0.0, 0.8333, 0.4949], ["C", 0.0, 0.3333, 0.4949], ["Si", 0.1667, 0.6667, 0.4519], ["Si", 0.3333, 0.0, 0.4519], ["Si", 0.1667, 0.1667, 0.4519], ["Si", 0.3333, 0.5, 0.4519], ["Si", 0.5, 0.8333, 0.4519], ["Si", 0.5, 0.3333, 0.4519], ["Si", 0.6667, 0.6667, 0.4519], ["Si", 0.8333, 0.0, 0.4519], ["Si", 0.6667, 0.1667, 0.4519], ["Si", 0.8333, 0.5, 0.4519], ["Si", 0.0, 0.8333, 0.4519], ["Si", 0.0, 0.3333, 0.4519], ["C", 1.0, 0.5, 0.4377], ["C", 0.1667, 0.8333, 0.4377], ["C", 0.0, 0.0, 0.4377], ["C", 0.1667, 0.3333, 0.4377], ["C", 0.3333, 0.6667, 0.4377], ["C", 0.3333, 0.1667, 0.4377], ["C", 0.5, 0.5, 0.4377], ["C", 0.6667, 0.8333, 0.4377], ["C", 0.5, 1.0, 0.4377], ["C", 0.6667, 0.3333, 0.4377], ["C", 0.8333, 0.6667, 0.4377], ["C", 0.8333, 0.1667, 0.4377], ["Si", 1.0, 0.5, 0.3946], ["Si", 0.1667, 0.8333, 0.3946], ["Si", 0.0, 0.0, 0.3946], ["Si", 0.1667, 0.3333, 0.3946], ["Si", 0.3333, 0.6667, 0.3946], ["Si", 0.3333, 0.1667, 0.3946], ["Si", 0.5, 0.5, 0.3946], ["Si", 0.6667, 0.8333, 0.3946], ["Si", 0.5, 1.0, 0.3946], ["Si", 0.6667, 0.3333, 0.3946], ["Si", 0.8333, 0.6667, 0.3946], ["Si", 0.8333, 0.1667, 0.3946], ["C", 0.1667, 0.6667, 0.3802], ["C", 0.3333, 0.0, 0.3802], ["C", 0.1667, 0.1667, 0.3802], ["C", 0.3333, 0.5, 0.3802], ["C", 0.5, 0.8333, 0.3802], ["C", 0.5, 0.3333, 0.3802], ["C", 0.6667, 0.6667, 0.3802], ["C", 0.8333, 0.0, 0.3802], ["C", 0.6667, 0.1667, 0.3802], ["C", 0.8333, 0.5, 0.3802], ["C", 0.0, 0.8333, 0.3802], ["C", 0.0, 0.3333, 0.3802], ["H", 0.1667, 0.6667, 0.3559], ["H", 0.3333, 0.0, 0.3559], ["H", 0.1667, 0.1667, 0.3559], ["H", 0.3333, 0.5, 0.3559], ["H", 0.5, 0.8333, 0.3559], ["H", 0.5, 0.3333, 0.3559], ["H", 0.6667, 0.6667, 0.3559], ["H", 0.8333, 0.0, 0.3559], ["H", 0.6667, 0.1667, 0.3559], ["H", 0.8333, 0.5, 0.3559], ["H", 0.0, 0.8333, 0.3559], ["H", 0.0, 0.3333, 0.3559], ["Si", 0.9965, 0.4995, 0.9997], ["Si", 0.1649, 0.8332, 0.0004], ["Si", 0.9976, 0.9978, 0.0016], ["Si", 0.1611, 0.3289, 0.9997], ["Si", 0.3318, 0.6671, 0.0003], ["Si", 0.3266, 0.1658, 0.998], ["Si", 0.4975, 0.5027, 0.0001], ["Si", 0.6621, 0.8312, 0.0], ["Si", 0.4993, 0.0032, 0.9987], ["Si", 0.6676, 0.3348, 0.9987], ["Si", 0.833, 0.6651, 0.0004], ["Si", 0.8309, 0.1661, 0.9994], ["C", 0.1653, 0.6659, 0.0138], ["C", 0.3317, 0.0023, 0.0138], ["C", 0.1647, 0.1662, 0.0151], ["C", 0.3295, 0.498, 0.0137], ["C", 0.4978, 0.8348, 0.0142], ["C", 0.4976, 0.3338, 0.0116], ["C", 0.6648, 0.666, 0.0141], ["C", 0.8295, 0.9978, 0.0136], ["C", 0.6659, 0.1685, 0.014], ["C", 0.8306, 0.4983, 0.0148], ["C", 0.9981, 0.832, 0.0148], ["C", 0.9981, 0.3329, 0.0137], ["Si", 0.1666, 0.6665, 0.057], ["Si", 0.3331, 0.0009, 0.0568], ["Si", 0.1668, 0.1665, 0.0575], ["Si", 0.3324, 0.4993, 0.0571], ["Si", 0.4996, 0.8341, 0.0571], ["Si", 0.4995, 0.3332, 0.0565], ["Si", 0.6663, 0.6664, 0.0572], ["Si", 0.8321, 0.9994, 0.057], ["Si", 0.6667, 0.1673, 0.0569], ["Si", 0.8326, 0.4991, 0.0572], ["Si", 0.9998, 0.833, 0.0574], ["Si", 0.9995, 0.3332, 0.0569], ["C", 0.1667, 0.5, 0.0715], ["C", 0.3333, 0.8333, 0.0715], ["C", 0.1667, 1.0, 0.0715], ["C", 0.3333, 0.3333, 0.0715], ["C", 0.5, 0.6667, 0.0715], ["C", 0.5, 0.1667, 0.0715], ["C", 0.6667, 0.5, 0.0715], ["C", 0.8333, 0.8333, 0.0715], ["C", 0.6667, 1.0, 0.0715], ["C", 0.8333, 0.3333, 0.0715], ["C", 0.0, 0.6667, 0.0715], ["C", 0.0, 0.1667, 0.0715], ["Si", 0.1667, 0.5, 0.1146], ["Si", 0.3333, 0.8333, 0.1146], ["Si", 0.1667, 1.0, 0.1146], ["Si", 0.3333, 0.3333, 0.1146], ["Si", 0.5, 0.6667, 0.1146], ["Si", 0.5, 0.1667, 0.1146], ["Si", 0.6667, 0.5, 0.1146], ["Si", 0.8333, 0.8333, 0.1146], ["Si", 0.6667, 1.0, 0.1146], ["Si", 0.8333, 0.3333, 0.1146], ["Si", 0.0, 0.6667, 0.1146], ["Si", 0.0, 0.1667, 0.1146], ["C", 0.1667, 0.6667, 0.129], ["C", 0.3333, 0.0, 0.129], ["C", 0.1667, 0.1667, 0.129], ["C", 0.3333, 0.5, 0.129], ["C", 0.5, 0.8333, 0.129], ["C", 0.5, 0.3333, 0.129], ["C", 0.6667, 0.6667, 0.129], ["C", 0.8333, 0.0, 0.129], ["C", 0.6667, 0.1667, 0.129], ["C", 0.8333, 0.5, 0.129], ["C", 0.0, 0.8333, 0.129], ["C", 0.0, 0.3333, 0.129], ["Si", 0.1667, 0.6667, 0.172], ["Si", 0.3333, 0.0, 0.172], ["Si", 0.1667, 0.1667, 0.172], ["Si", 0.3333, 0.5, 0.172], ["Si", 0.5, 0.8333, 0.172], ["Si", 0.5, 0.3333, 0.172], ["Si", 0.6667, 0.6667, 0.172], ["Si", 0.8333, 0.0, 0.172], ["Si", 0.6667, 0.1667, 0.172], ["Si", 0.8333, 0.5, 0.172], ["Si", 0.0, 0.8333, 0.172], ["Si", 0.0, 0.3333, 0.172], ["C", 1.0, 0.5, 0.1862], ["C", 0.1667, 0.8333, 0.1862], ["C", 0.0, 0.0, 0.1862], ["C", 0.1667, 0.3333, 0.1862], ["C", 0.3333, 0.6667, 0.1862], ["C", 0.3333, 0.1667, 0.1862], ["C", 0.5, 0.5, 0.1862], ["C", 0.6667, 0.8333, 0.1862], ["C", 0.5, 1.0, 0.1862], ["C", 0.6667, 0.3333, 0.1862], ["C", 0.8333, 0.6667, 0.1862], ["C", 0.8333, 0.1667, 0.1862], ["Si", 1.0, 0.5, 0.2293], ["Si", 0.1667, 0.8333, 0.2293], ["Si", 0.0, 0.0, 0.2293], ["Si", 0.1667, 0.3333, 0.2293], ["Si", 0.3333, 0.6667, 0.2293], ["Si", 0.3333, 0.1667, 0.2293], ["Si", 0.5, 0.5, 0.2293], ["Si", 0.6667, 0.8333, 0.2293], ["Si", 0.5, 1.0, 0.2293], ["Si", 0.6667, 0.3333, 0.2293], ["Si", 0.8333, 0.6667, 0.2293], ["Si", 0.8333, 0.1667, 0.2293], ["C", 0.1667, 0.6667, 0.2436], ["C", 0.3333, 0.0, 0.2436], ["C", 0.1667, 0.1667, 0.2436], ["C", 0.3333, 0.5, 0.2436], ["C", 0.5, 0.8333, 0.2436], ["C", 0.5, 0.3333, 0.2436], ["C", 0.6667, 0.6667, 0.2436], ["C", 0.8333, 0.0, 0.2436], ["C", 0.6667, 0.1667, 0.2436], ["C", 0.8333, 0.5, 0.2436], ["C", 0.0, 0.8333, 0.2436], ["C", 0.0, 0.3333, 0.2436], ["H", 0.1667, 0.6667, 0.268], ["H", 0.3333, 0.0, 0.268], ["H", 0.1667, 0.1667, 0.268], ["H", 0.3333, 0.5, 0.268], ["H", 0.5, 0.8333, 0.268], ["H", 0.5, 0.3333, 0.268], ["H", 0.6667, 0.6667, 0.268], ["H", 0.8333, 0.0, 0.268], ["H", 0.6667, 0.1667, 0.268], ["H", 0.8333, 0.5, 0.268], ["H", 0.0, 0.8333, 0.268], ["H", 0.0, 0.3333, 0.268], ["Si", 0.1378, 0.155, 0.9473], ["O", 0.3271, 0.9963, 0.717], ["O", 0.6691, 0.3017, 0.6619], ["O", 0.3205, 0.3039, 0.7669], ["Hf", 0.6828, 0.1569, 0.9327], ["O", 0.5321, 0.4928, 0.6607], ["O", 0.2985, 0.7767, 0.8496], ["O", 0.5356, 0.3196, 0.7323], ["Hf", 0.5036, 0.3527, 0.9304], ["Hf", 0.3898, 0.8555, 0.6984], ["Hf", 0.3468, 0.913, 0.8132], ["O", 0.229, 0.993, 0.8914], ["O", 0.7682, 0.2365, 0.7687], ["Hf", 0.6533, 0.1991, 0.8112], ["Hf", 0.1049, 0.2235, 0.7582], ["O", 0.5656, 0.3011, 0.8405], ["N", 0.4669, 0.0911, 0.7833], ["O", 0.4937, 0.6792, 0.9105], ["Si", 0.666, 0.1569, 0.6766], ["O", 0.0744, 0.5715, 0.9022], ["O", 0.1681, 0.1688, 0.7128], ["O", 0.8234, 0.1628, 0.9624], ["O", 0.4493, 0.4524, 0.8141], ["O", 0.0817, 0.1186, 0.9126], ["Hf", 0.8003, 0.4333, 0.7557], ["O", 0.5019, 0.1733, 0.9107], ["O", 0.2768, 0.0783, 0.8307], ["O", 0.5091, 0.0374, 0.8468], ["O", 0.9956, 0.7615, 0.9099], ["N", 0.5022, 0.0198, 0.9601], ["O", 0.9874, 0.503, 0.9631], ["O", 0.3681, 0.7723, 0.787], ["Hf", 0.9612, 0.4072, 0.8746], ["O", 0.0234, 0.5165, 0.6628], ["N", 0.4308, 0.3667, 0.8894], ["N", 0.5262, 0.8421, 0.7278], ["O", 0.822, 0.1685, 0.6609], ["N", 0.6838, 0.6861, 0.7195], ["O", 0.9071, 0.6658, 0.7612], ["Hf", 0.7012, 0.0314, 0.7505], ["Si", 0.5891, 0.7359, 0.7439], ["Hf", 0.2116, 0.5034, 0.6941], ["Hf", 0.1818, 0.6434, 0.7683], ["N", 0.5166, 0.0056, 0.6636], ["N", 0.118, 0.0265, 0.7667], ["O", 0.7778, 0.8031, 0.8917], ["Si", 0.5982, 0.4474, 0.8219], ["N", 0.3076, 0.1691, 0.9568], ["O", 0.8263, 0.4951, 0.7115], ["O", 0.3379, 0.6806, 0.6636], ["Si", 0.9648, 0.1973, 0.8356], ["O", 0.0711, 0.3081, 0.8613], ["O", 0.8138, 0.3483, 0.907], ["Hf", 0.9846, 0.1677, 0.6918], ["O", 0.2224, 0.466, 0.7779], ["O", 0.169, 0.8362, 0.6627], ["O", 0.3333, 0.8336, 0.9064], ["Hf", 0.9106, 0.8527, 0.7542], ["O", 0.3507, 0.6643, 0.9627], ["Hf", 0.3985, 0.177, 0.8708], ["Hf", 0.1832, 0.0219, 0.6883], ["O", 0.0612, 0.3393, 0.7216], ["N", 0.9994, 0.0129, 0.6634], ["O", 0.6767, 0.0167, 0.8027], ["O", 0.6923, 0.5279, 0.913], ["N", 0.7091, 0.4412, 0.7959], ["O", 0.8374, 0.6583, 0.9639], ["Hf", 0.0823, 0.0128, 0.8141], ["O", 0.5731, 0.7667, 0.8492], ["N", 0.7143, 0.8483, 0.7696], ["O", 0.3285, 0.1611, 0.6601], ["O", 0.6927, 0.1498, 0.712], ["O", 0.6739, 0.8337, 0.6594], ["Hf", 0.9234, 0.6457, 0.8114], ["O", 0.6559, 0.0194, 0.9], ["O", 0.7015, 0.5943, 0.8414], ["O", 0.638, 0.8064, 0.9626], ["Hf", 0.143, 0.7573, 0.8787], ["N", 0.1846, 0.6642, 0.7184], ["Hf", 0.3672, 0.1412, 0.7527], ["O", 0.6687, 0.3392, 0.9603], ["Hf", 0.612, 0.6131, 0.8831], ["O", 0.3724, 0.4906, 0.7098], ["O", 0.4933, 0.5896, 0.7634], ["O", 0.0115, 0.0107, 0.9646], ["Hf", 0.7231, 0.8717, 0.8175], ["O", 0.9068, 0.0222, 0.8465], ["Hf", 0.3239, 0.9772, 0.9362], ["Si", 0.4933, 0.6738, 0.9473], ["O", 0.9998, 0.8351, 0.7099], ["O", 0.8395, 0.2469, 0.8372], ["Hf", 0.0001, 0.6496, 0.694], ["O", 0.1725, 0.8392, 0.9634], ["N", 0.0327, 0.1797, 0.8019], ["O", 0.4927, 0.5196, 0.9603], ["O", 0.9824, 0.5044, 0.7833], ["Hf", 0.5479, 0.4766, 0.7049], ["Hf", 0.9839, 0.9263, 0.8899], ["Hf", 0.814, 0.8282, 0.6868], ["O", 0.89, 0.8255, 0.8031], ["Hf", 0.4943, 0.8692, 0.8775], ["O", 0.8497, 0.6825, 0.6617], ["Hf", 0.892, 0.5619, 0.932], ["Si", 0.3719, 0.4615, 0.7828], ["N", 0.8745, 0.0183, 0.7249], ["O", 0.9808, 0.5703, 0.8481], ["O", 0.0297, 0.8425, 0.8504], ["O", 0.1515, 0.339, 0.6616], ["O", 0.1525, 0.3034, 0.9623], ["O", 0.1375, 0.7844, 0.7972]]}, "definitions": "The barrier for holes is the channel's valence edge less the insulator's, and that for electrons is the insulator's conduction edge less the channel's. By our own rule, the glass's valence edge passes over one filled level for every 20 anions, which in oxides usually puts it 0.2 to 0.7 eV under the highest, and with nitrogen can put it further. Its conduction edge passes over up to as many empty levels that are spread over fewer than ten atoms.", "run_times": ["r²SCAN and HSE06 on the channel's crystal (8 atoms): 8 s on 16 vCPUs (Intel Xeon).", "melt, quench and vibrations of the glass with PET-MAD, 6 runs (99 atoms): 924 to 2,653 s each on 4 vCPUs (AMD EPYC, Intel Xeon).", "r²SCAN relaxation of the glass in the DFT code, 6 runs (99 atoms): 152 to 981 s each on 16 vCPUs (AMD EPYC, Intel Xeon).", "levels of the glass in the DFT code, once with HSE06 and twice with dielectric-dependent PBE0, 6 runs (99 atoms): 371 to 793 s each on 16 vCPUs (AMD EPYC, Intel Xeon).", "melt and quench of the insulator on the channel with PET-MAD, 10 runs (278 atoms): 1,328 to 3,536 s each on 16 vCPUs (AMD EPYC).", "r²SCAN relaxation of the stack in the DFT code, 10 runs (374 atoms): 224 to 483 s each on 16 vCPUs (AMD EPYC, Intel Xeon)."]}